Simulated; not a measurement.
{"formula": "Sr3MnSnO7", "space_group": "I4mm", "property": "electronic permittivity and Born charges", "method": {"name": "HSE06 perturbation theory, with the ions held, on the structure from r²SCAN+U (U = 1.7 eV on Mn), in its magnetic order and averaged over that order's domains", "program": "dft", "known_error": "In our tests of HSE06 on 15 magnetic insulators, beside four in which it gave no value or didn't finish, the electronic permittivity was typically 6% from the measured one, and no crystal's mean error was much over 10%, except in two compounds of Eu, whose values were 20 and 51% too high."}, "notes": ["The indices and the reflectance, at normal incidence, hold well below the gap and above the vibrations, and the polarisability is by Clausius and Mossotti's relation. A single permittivity is a mean over directions, and the single index and the reflectance follow from the mean electronic permittivity. The principal indices are listed lowest first, and the birefringence is their spread.", "Tensors have x along a and y in the plane of a and b, and a Born tensor is that of the atom at its site's listed position, with a row for each direction of the field. An element's sites are numbered in the structure's order.", "The values leave out spin–orbit coupling.", "The remaining notes are on the crystal's structure and ground state.", "In our tests on oxides, the gap in r²SCAN with a U missed measured ones by 0.5 eV on average, and was about as often too wide as too narrow.", "r²SCAN+U can choose the wrong magnetic order, or give one to a crystal that really has none."], "caution": "Some of these results are doubtful; see the notes after them.", "structure": {"cell": {"a": 3.942, "c": 20.384}, "sites": [["Sr", "2a", 0, 0, 0], ["Sr", "2a", 0, 0, 0.1751], ["Sr", "2a", 0, 0, 0.3698], ["Mn", "2a", 0, 0, 0.5825], ["Sn", "2a", 0, 0, 0.7781], ["O", "2a", 0, 0, 0.4907], ["O", "2a", 0, 0, 0.6758], ["O", "2a", 0, 0, 0.8802], ["O", "4b", 0, 0.5, 0.0842], ["O", "4b", 0, 0.5, 0.277]], "relaxed_in": "r²SCAN+U (U = 1.7 eV on Mn)", "starting_structure": "a calculated one, made by putting other elements into a structure from the Materials Project or the Crystallography Open Database and relaxing it with the learned potential PET-OMat"}, "values": {"electronic_permittivity": 4.69, "refractive_index": 2.17, "principal_refractive_indices": [2.068, 2.214, 2.214], "birefringence": 0.146, "reflectance_below_the_gap": 0.136, "electronic_polarisability_Å3_per_formula_unit": 20.9, "electronic_permittivity_tensor": [[4.9, 0, 0], [0, 4.9, 0], [0, 0, 4.28]], "born_charges_e": [{"site": "Sr1", "mean": 2.38, "tensor": [[2.35, 0, 0], [0, 2.35, 0], [0, 0, 2.44]]}, {"site": "Sr2", "mean": 2.47, "tensor": [[2.57, 0, 0], [0, 2.57, 0], [0, 0, 2.27]]}, {"site": "Sr3", "mean": 2.67, "tensor": [[2.41, 0, 0], [0, 2.41, 0], [0, 0, 3.21]]}, {"site": "Mn", "mean": 5.96, "tensor": [[6.93, 0, 0], [0, 6.93, 0], [0, 0, 4.03]]}, {"site": "Sn", "mean": 4.44, "tensor": [[4.24, 0, 0], [0, 4.24, 0], [0, 0, 4.84]]}, {"site": "O1", "mean": -2.3, "tensor": [[-1.72, 0, 0], [0, -1.72, 0], [0, 0, -3.45]]}, {"site": "O2", "mean": -2.51, "tensor": [[-1.79, 0, 0], [0, -1.79, 0], [0, 0, -3.93]]}, {"site": "O3", "mean": -2.4, "tensor": [[-1.98, 0, 0], [0, -1.98, 0], [0, 0, -3.24]]}, {"site": "O4", "mean": -3.02, "tensor": [[-6.3, 0, 0], [0, -1.74, 0], [0, 0, -1.02]]}, {"site": "O5", "mean": -2.34, "tensor": [[-3.14, 0, 0], [0, -1.81, 0], [0, 0, -2.06]]}]}, "ground_state": {"method": "r²SCAN+U", "program": "dft", "energy_above_hull_meV_per_atom": 47, "magnetic_order": "antiferromagnetic"}, "notes_on_the_results": {"notes": ["Those differ slightly, which adds to the error of any difference between the runs, and can by itself fail a check.", "The field's first k-mesh was too coarse, so HSE06's response is from a finer one.", "Where the gap without exact exchange is narrow or closed, as it is here, HSE06's electronic permittivity can be far off.", "The structure's stability wasn't tested in HSE06. In r²SCAN+U a vibration at Γ is imaginary, at 118i cm⁻¹."]}, "run_times": {"this_property": ["HSE06 single point (24 atoms, 32 k-points, spin-polarised): 67 s on 16 vCPUs (AMD EPYC).", "HSE06 DFPT permittivity and Born charges with their ground state (24 atoms, 32 k-points, spin-polarised): 52 min on 32 vCPUs (Intel Xeon).", "PBEsol+U single point, 12 runs (24 atoms, spin-polarised): from 10 s to 34 s (both of those: 32 k-points) on 4 vCPUs, summing to 3.2 min.", "PBEsol+U single point (24 atoms, 128 k-points, spin-polarised): 15 s on 16 vCPUs (AMD EPYC).", "PBEsol+U search for the lowest filling of the orbitals, 2 runs (24 atoms, 15 k-points, spin-polarised, light settings): 9 to 11 s each on 4 vCPUs.", "PBEsol+U single point with band energies, 2 runs (24 atoms, 128 k-points, spin-polarised): 18 s (bands at 9 k-points) and 30 s (bands at 79 k-points) on 16 vCPUs (AMD EPYC).", "HSE06 DFPT permittivity and Born charges with their ground state (24 atoms, 100 k-points, further k-points of its own for the field's response, spin-polarised): 51 min on 32 vCPUs (Intel Xeon).", "Together these used 56 vCPU-hours."]}}